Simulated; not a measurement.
{"formula": "Rb3TbEr2S6", "space_group": "C2/m", "property": "refractive index and optical absorption", "method": {"name": "r²SCAN+rVV10 by independent particles, moved to HSE06's gap, without excitons, local fields, phonons or spin–orbit coupling", "program": "our DFT code", "known_error": "We have no test with 4f electrons held in the core, and in our tests on 54 other crystals with direct gaps over 1.2 eV, it missed the refractive index measured below the gap by 3% on average."}, "notes": ["The 4f electrons of Tb and Er are held in the core, so every transition from or to them is missing, and the real crystal can absorb light below these onsets.", "The onsets share the error of HSE06's gap. In our tests on six semiconductors with 4f electrons in the core, HSE06's gap was narrower than the measured one, mostly an edge of absorption, by 0.35 eV on average and by up to 0.6.", "Coordinates of k are in the reciprocal axes of the conventional cell.", "The remaining notes are on the crystal's structure and ground state.", "Tb and Er are calculated as trivalent, with their 4f electrons held in the core, so those moments and levels are left out. Their PAW files are pslibrary's, regenerated with an added f projector that was set by agreement with VASP.", "The gap in r²SCAN+rVV10 is usually too narrow, but the 4f levels that are left out, above all Pr's and Tb's, can really lie inside a wide gap, and make the real one narrower still."], "structure": {"cell": {"a": 6.959, "b": 12.052, "c": 7.953, "beta": 106.96}, "sites": [["Rb", "2a", 0, 0, 0], ["Rb", "4g", 0, 0.3341, 0], ["Tb", "2d", 0, 0.5, 0.5], ["Er", "4h", 0, 0.1667, 0.5], ["S", "4i", 0.2274, 0, 0.6927], ["S", "8j", 0.2328, 0.3316, 0.693]], "relaxed_in": "r²SCAN+rVV10", "starting_structure": "a calculated one from the Alexandria database"}, "values": {"refractive_index_at_long_wavelengths": 2.15, "electronic_permittivity": 4.62, "refractive_index_at_589_nm": 2.24, "refractive_index_at_589_nm_by_polarisation": {"perpendicular to the ab plane": 2.17, "along b": 2.28, "along a": 2.28}, "birefringence_at_long_wavelengths": 0.083, "birefringence_at_589_nm": 0.105, "abbe_number": 16, "onset_of_direct_absorption_at_1_per_μm_eV": 3.91, "onset_above_band_gap_eV": 0.7, "onset_of_direct_absorption_at_10_per_μm_eV": 3.97, "direct_absorption_at_589_nm_per_μm": 0, "efficiency_of_an_ideal_solar_cell_0.5_μm_thick_by_direct_absorption_percent": 0.1}, "ground_state": {"method": "r²SCAN+rVV10", "program": "our DFT code", "energy_above_hull_meV_per_atom": 1, "magnetic_order_without_4f_moments": "none"}, "notes_on_the_results": {"notes": ["Every transition is moved up by 0.63 eV, which makes the least direct gap 3.63 eV, as in HSE06. The band gap in HSE06 is 3.21 eV, and without phonons nothing is absorbed between the two.", "The transition across r²SCAN+rVV10's least direct gap, at a point near k = (0.5, 0.39, −0.5), is forbidden or nearly so: its Kane energy 2|p|²/m is under 0.01 eV. The first transition at that point whose mean Kane energy is 1 eV or more lies 0.33 eV higher.", "Up to 11 eV, the mean ε₂, smoothed by 0.1 eV, has peaks of 6.8 at 4.7 eV, 7.3 at 7.2 eV and 7.1 at 8.0 eV."]}, "run_times": {"this_property": ["Our DFT code, HSE06 single point with band energies (12 atoms, 30 k-points, bands at 5 k-points): 3.9 min on 16 vCPUs (Intel Xeon).", "Our DFT code, r²SCAN+rVV10 single point with independent-particle optics (12 atoms, 63 k-points, 121 bands, k·p interpolation between the k-points): 3.0 min on 4 vCPUs (Intel Xeon).", "Our DFT code, r²SCAN+rVV10 single point with independent-particle optics (12 atoms, 63 k-points, 1 k-point for the optics, 41 empty bands): 64 s on 4 vCPUs (Intel Xeon).", "Together these used 79 vCPU-minutes."]}}